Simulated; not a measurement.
{"formula": "TlBiCr2O8", "space_group": "P-3", "property": "effective masses", "method": {"name": "r²SCAN without spin–orbit coupling or phonons, as the bare bands' conductivity masses, averaged over each edge's carriers at 300 K", "program": "The DFT code and BoltzTraP2 26.3.1"}, "notes": ["A carrier's mass is the harmonic mean over directions.", "The distance to the next band is the least at one k-point, among the states within 0.1 eV of the edge.", "Spin–orbit coupling on its heavy atoms can change the masses markedly.", "The remaining notes are on the crystal's structure and ground state.", "With spin–orbit coupling a gap in r²SCAN is usually too narrow, so it needn't be nearer the real one than the gap without."], "caution": "Some of these results are doubtful; see the notes after them.", "structure": {"cell": {"a": 5.436, "c": 8.003}, "sites": [["Tl", "1a", 0, 0, 0], ["Bi", "1b", 0, 0, 0.5], ["Cr", "2d", "1/3", "2/3", 0.2486], ["O", "2d", "1/3", "2/3", 0.0489], ["O", "6g", 0.0712, 0.3571, 0.3159]], "relaxed_in": "r²SCAN", "starting_structure": "a calculated one from the Alexandria database"}, "values": {"electron_mass_mₑ": 1.6, "electron_masses_by_direction_mₑ": {"in the ab plane": 1.4, "along c": 2.2}, "electron_density_of_states_mass_mₑ": 3.1, "effective_density_of_conduction_states_at_300_K_per_cm3": 1.4e+20, "conduction_bottom_at": "M", "distance_to_the_next_conduction_band_eV": 0.22, "hole_mass_mₑ": 4.0, "hole_masses_by_direction_mₑ": {"in the ab plane": 6.0, "along c": 2.4}, "hole_density_of_states_mass_mₑ": 3.9, "effective_density_of_valence_states_at_300_K_per_cm3": 2e+20, "valence_top_at": "Γ", "distance_to_the_next_valence_band_eV": 0.62}, "ground_state": {"method": "r²SCAN", "program": "dft", "energy_above_hull_meV_per_atom": 0, "magnetic_order": "none"}, "notes_on_the_results": {"notes": ["The remaining notes are on the crystal's structure and ground state.", "Without spin–orbit coupling, a wide gap in r²SCAN of an oxide of Bi is typically within about 10% of the measured edge of absorption."], "on_the_method": {"known_error": "We have no test on bands as narrow as its holes', whose masses depend strongly on the functional, and whose real carriers often hop as small polarons."}}, "run_times": {"this_property": ["r²SCAN single point with band energies (12 atoms, 48 k-points, bands at 52 k-points): 12 s on 4 vCPUs (Intel Xeon).", "r²SCAN single point with band energies, 4 runs (12 atoms, 48 k-points): from 13 s (bands at 266 k-points) to 26 s (bands at 320 k-points) on 16 vCPUs (Intel Xeon), summing to 72 s.", "BoltzTraP2, band interpolation and Boltzmann transport (12 atoms, 4 bands, 571 irreducible k-points): 5 s on 4 vCPUs (AMD EPYC).", "Together these used 20 vCPU-minutes."]}}